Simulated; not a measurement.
{"title": "Mg dissolved in NiSi₂", "series": ["Guests in NiSi₂, between the sites", "Guests in NiSi₂, on the Ni site", "Guests in NiSi₂, on the Si site", "Mg in silicides, between the sites", "Mg in silicides, on a metal's site", "Mg in silicides, on a non-metal's site"], "method": "Plane-wave PAW DFT in our DFT code, in a neutral periodic cell of the ideal crystal, of fixed size, at 0 K, with no zero-point energy or spin–orbit coupling. The learned potential PET-MAD-S 1.6 proposed starting structures, and gives none of the values. r²SCAN relaxed them with quicker settings: a 2×2×2 k-mesh, a smearing of 0.2 eV, coarser grids, larger cores for a host's late metals, and plane waves that fade out around 390 eV. r²SCAN's energies are single points at those structures, on a 5×5×5 mesh (interpolated from a coarser one) with that cutoff at 510 eV and a search for lower electronic and magnetic states, and are extrapolated from a smearing of 0.1 eV to none. PBEsol, RPBE and optB86b-vdW gave single points on the coarse mesh, with spin only where r²SCAN has moments and with those structures stretched to each one's own lattice, and take r²SCAN's correction for the mesh. As a second code, VASP repeated r²SCAN's single points on the coarse mesh, at 600 eV and with its own PAW datasets, and takes the same correction. It's left out where its run seems to have lost the guest's moment, or didn't converge.", "definitions": "A solution energy is that of putting one guest atom in the crystal, and is positive where that costs energy. The guest comes from hexagonal close-packed Mg. A removed host atom goes to a reservoir at either of two limits. Each is where the host meets that pure element (face-centred cubic Ni; diamond-cubic Si) or, if that comes first, where the other element's vacancies cost nothing. Each method has its own limits, which are named as in r²SCAN. These are outer bounds, which ignore antisites, the host's other compounds and any that the guest would form. A relaxation volume is by how much the defect would swell a free crystal, from the cell's pressure. The strain energy is roughly what that swelling would take off the solution energy, and hasn't been taken off. A route's highest saddle includes the making of any vacancy, and so is its activation energy in equilibrium, along its easiest direction. Routes and sites that aren't listed aren't compared, and may be lower.", "known_errors": "These solution energies haven't been checked against measurements. Interstitials' barriers in compounds haven't been checked against measurements. In compounds, activation energies were on average 51% off the measured ones, and 9 of 10 were too high. That misses our mark for the values. In tests, a final mesh 1.6 times as dense moved 9 solution energies by 0.03 eV on average (0.9% of their size, and 0.06 eV at most). Cells of twice the size moved 15 solution energies by 0.05 eV on average (1.4% of their size, and 0.19 eV at most). VASP in our DFT code's place moved 9 solution energies by 0.01 eV on average (0.3% of their size, and 0.03 eV at most).", "doubts": ["Some of these results are doubtful; see the notes after them."], "host": {"name": "NiSi₂", "structure": "fluorite", "space_group": "Fm-3m (225)", "r²SCAN lattice constants, Å": [5.386, 5.386, 5.386], "r²SCAN bulk modulus, GPa": 161, "supercell": "192 sites, at least 15.23 Å from their images", "formation energy, eV per atom": {"r²SCAN": -0.35, "PBEsol": -0.45, "RPBE": -0.31, "optB86b-vdW": -0.33, "r²SCAN in VASP": -0.35}, "r²SCAN mean Bader charges, e": {"Ni": -0.97, "Si": 0.49}, "r²SCAN chemical potentials, in eV from the pure elements'": {"Ni-rich (where Si vacancies cost nothing)": {"Ni": -0.71, "Si": -0.17}, "Si-rich": {"Ni": -1.05, "Si": 0.0}}}, "sites": {"on the Ni site": {"solution energy, eV": {"against pure Ni": {"r²SCAN": 4.36, "PBEsol": 4.2, "RPBE": 3.76, "optB86b-vdW": 3.73, "r²SCAN in VASP": 4.35}, "Ni-rich (where Si vacancies cost nothing)": {"r²SCAN": 3.65, "PBEsol": 4.2, "RPBE": 3.76, "optB86b-vdW": 3.73, "r²SCAN in VASP": 3.64}, "Si-rich": {"r²SCAN": 3.31, "PBEsol": 2.84, "RPBE": 2.82, "optB86b-vdW": 2.75, "r²SCAN in VASP": 3.31}}, "agreement": "r²SCAN, PBEsol, RPBE and optB86b-vdW put its value against pure Ni from 3.73 to 4.36 eV, a spread of 14% of r²SCAN's value.", "in r²SCAN": {"guest's nearest atoms' distances, Å": {"Si": [2.5, 2.5, 2.5, 2.5, 2.5, 2.5, 2.5, 2.5]}, "guest's Bader charge, e": 1.57, "guest's Bader volume, Å³": 4.6, "guest's moment, μB": 0.0, "relaxation volume, Å³": 17.4, "those distances in the perfect crystal, Å": {"Si": [2.33, 2.33, 2.33, 2.33, 2.33, 2.33, 2.33, 2.33]}, "guest's distance from the site, Å": 0.0, "largest move of a host atom, Å": 0.17, "strain energy of the fixed cell, eV": 0.06, "atoms around the guest (x y z from it, Å)": "Si -1.44 -1.45 -1.44; Si 1.44 1.44 1.44; Si -1.44 1.44 -1.44; Si -1.44 -1.45 1.44; Si -1.44 1.45 1.44; Si 1.44 -1.44 1.45; Si 1.45 1.45 -1.44; Si 1.44 -1.45 -1.44"}}, "on the Si site": {"solution energy, eV": {"against pure Si": {"r²SCAN": -0.57, "PBEsol": -0.19, "RPBE": -0.3, "optB86b-vdW": -0.44, "r²SCAN in VASP": -0.6}, "Ni-rich (where Si vacancies cost nothing)": {"r²SCAN": -0.74, "PBEsol": -0.87, "RPBE": -0.77, "optB86b-vdW": -0.93, "r²SCAN in VASP": -0.77}, "Si-rich": {"r²SCAN": -0.57, "PBEsol": -0.19, "RPBE": -0.3, "optB86b-vdW": -0.44, "r²SCAN in VASP": -0.6}}, "agreement": "r²SCAN, PBEsol, RPBE and optB86b-vdW put its value against pure Si from -0.57 to -0.19 eV, a spread of 67% of r²SCAN's value.", "in r²SCAN": {"guest's nearest atoms' distances, Å": {"Ni": [2.45, 2.45, 2.45, 2.45], "Si": [2.69, 2.69, 2.69, 2.69, 2.69, 2.69]}, "guest's Bader charge, e": 1.61, "guest's Bader volume, Å³": 5.0, "guest's moment, μB": 0.0, "relaxation volume, Å³": 2.0, "those distances in the perfect crystal, Å": {"Ni": [2.33, 2.33, 2.33, 2.33], "Si": [2.69, 2.69, 2.69, 2.69, 2.69, 2.69]}, "guest's distance from the site, Å": 0.0, "largest move of a host atom, Å": 0.12, "strain energy of the fixed cell, eV": 0.0, "atoms around the guest (x y z from it, Å)": "Ni 1.42 1.42 -1.42; Ni -1.42 1.42 1.42; Ni 1.42 -1.42 1.42; Ni -1.42 -1.42 -1.42; Si 0.00 0.00 -2.69; Si 0.00 -2.69 0.00; Si -2.69 0.00 0.00; Si 2.69 0.00 0.00; Si 0.00 2.69 0.00; Si 0.00 0.00 2.69"}}, "added, as an interstitial": {"solution energy, eV": {"r²SCAN": 3.02, "PBEsol": 2.65, "RPBE": 2.42, "optB86b-vdW": 2.45, "r²SCAN in VASP": 3.0}, "agreement": "r²SCAN, PBEsol, RPBE and optB86b-vdW put it from 2.42 to 3.02 eV, a spread of 20% of r²SCAN's value.", "in r²SCAN": {"form": "The guest lies off the sites, 2.33 Å from the nearest.", "guest's nearest atoms' distances, Å": {"Si": [2.5, 2.5, 2.5, 2.5, 2.5, 2.5, 2.5, 2.5], "Ni": [2.7, 2.7, 2.7, 2.7, 2.7, 2.7]}, "guest's Bader charge, e": 1.64, "guest's Bader volume, Å³": 4.2, "guest's moment, μB": 0.0, "relaxation volume, Å³": 18.8, "atoms around the guest (x y z from it, Å)": "Si -1.44 -1.44 -1.44; Si 1.44 1.44 1.44; Si -1.44 1.44 -1.44; Si 1.44 -1.44 -1.44; Si 1.44 1.44 -1.44; Si -1.44 1.44 1.44; Si 1.44 -1.44 1.44; Si -1.44 -1.44 1.44; Ni -2.70 0.00 0.00; Ni 0.00 0.00 2.70; Ni 2.70 0.00 0.00; Ni 0.00 -2.70 0.00; Ni 0.00 2.70 0.00; Ni 0.00 0.00 -2.70", "strain energy of the fixed cell, eV": 0.07}}}, "compared": {"Ni-rich (where Si vacancies cost nothing)": {"lowest of these sites": {"r²SCAN": "Si site", "PBEsol": "Si site", "RPBE": "Si site", "optB86b-vdW": "Si site", "r²SCAN in VASP": "Si site"}, "each route's highest saddle over the guest on its lowest site, eV": {"as an interstitial": {"r²SCAN": 5.8, "PBEsol": 5.38, "RPBE": 4.94, "optB86b-vdW": 5.23, "r²SCAN in VASP": 5.83}, "by Si vacancies": {"r²SCAN": 1.49, "PBEsol": 1.4, "RPBE": 1.45, "optB86b-vdW": 1.38, "r²SCAN in VASP": 1.5}}, "lowest of these routes": {"r²SCAN": "by Si vacancies", "PBEsol": "by Si vacancies", "RPBE": "by Si vacancies", "optB86b-vdW": "by Si vacancies", "r²SCAN in VASP": "by Si vacancies"}}, "Si-rich": {"lowest of these sites": {"r²SCAN": "Si site", "PBEsol": "Si site", "RPBE": "Si site", "optB86b-vdW": "Si site", "r²SCAN in VASP": "Si site"}, "each route's highest saddle over the guest on its lowest site, eV": {"as an interstitial": {"r²SCAN": 5.63, "PBEsol": 4.7, "RPBE": 4.47, "optB86b-vdW": 4.74, "r²SCAN in VASP": 5.66}, "by Si vacancies": {"r²SCAN": 1.66, "PBEsol": 2.08, "RPBE": 1.91, "optB86b-vdW": 1.87, "r²SCAN in VASP": 1.67}}, "lowest of these routes": {"r²SCAN": "by Si vacancies", "PBEsol": "by Si vacancies", "RPBE": "by Si vacancies", "optB86b-vdW": "by Si vacancies", "r²SCAN in VASP": "by Si vacancies"}}}, "notes_on_the_results": {"doubts": ["The route by Si vacancies has doubts, which its own record lists."]}, "run_times": ["r²SCAN relaxation of the perfect supercell, in our DFT code (192 atoms): 103 s on 16 vCPUs (AMD EPYC).", "r²SCAN single points at the full cutoff, on the fine mesh with a search for lower electronic states, and on the coarse mesh, in our DFT code, 5 runs (192 to 193 atoms): 66 to 77 s each on one H100.", "single points in PBEsol, RPBE, optB86b-vdW, in our DFT code, 4 runs (192 to 193 atoms): 13 to 27 s each on one H100.", "relaxations of a reference crystal or molecule in each functional, in our DFT code, 8 runs (1 to 8 atoms): 6 to 19 s each on 8 vCPUs (AMD EPYC).", "a search for single sites' forms with the learned potential PET-MAD-S 1.6, which only proposes structures, 2 runs (192 atoms): 153 to 251 s each on 8 vCPUs (AMD EPYC).", "r²SCAN relaxations of one site, in our DFT code, 2 runs (192 atoms): 116 to 178 s each on 8 vCPUs (AMD EPYC 9755).", "a search for forms and paths with the learned potential PET-MAD-S 1.6, which only proposes structures (193 atoms): 2,098 s on 16 vCPUs (AMD EPYC).", "a stretch of the search for the lowest path, which is many r²SCAN relaxations and elastic bands, in our DFT code (193 atoms): 248 s on one H100."]}